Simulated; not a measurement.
{"formula": "Cu2SnS3", "space_group": "Cc", "property": "the optical frequencies, with the atoms that move in each", "method": {"name": "lattice dynamics at Γ, starting from the crystal as relaxed in r²SCAN+D3", "program": "our DFT code", "run_in": "r²SCAN+D3", "as_run": ["Our DFT code calculated the vibrations at Γ by perturbation theory in r²SCAN+D3, for the relaxed crystal."], "in_general": "The harmonic frequencies at the zone centre of the primitive cell are calculated in the ground state's own method and magnetic order, for a metal or an insulator. They leave out the longitudinal shift, anharmonicity and the rest of the zone, so they can't show that a crystal is stable. Against 15 or more crystals' measurements, r²SCAN's and HSE06's highest frequency was typically 2 or 3% off, more if soft. Our DFT code gives the force constants, or VASP the forces on displaced atoms, from which our own scripts take them. The scripts impose the crystal's symmetry and the acoustic sum rule, and find the modes."}, "notes": ["Our DFT code calculated the vibrations at Γ by perturbation theory in r²SCAN+D3, for the relaxed crystal."], "structure": {"cell": {"a": 6.605, "b": 11.434, "c": 6.625, "beta": 109.64}, "sites": [["Cu", "4a", 0, 0.0815, 0], ["Cu", "4a", 0.0089, 0.2483, 0.4992], ["Sn", "4a", 0.0207, 0.4069, 0.0167], ["S", "4a", 0.3703, 0.0904, 0.1164], ["S", "4a", 0.3748, 0.2613, 0.635], ["S", "4a", 0.4064, 0.4153, 0.1353]], "relaxed_in": "r²SCAN+D3", "starting_structure": "a measured one from the Crystallography Open Database"}, "values": {"lowest_optical_vibration_at_Γ_in_cm⁻¹": 56, "highest_vibration_at_Γ_without_the_longitudinal_shift_in_cm⁻¹": 363}, "notes_on_the_results": {"notes": ["Optical vibrations at Γ in cm⁻¹, each with the element that has the largest share of its kinetic energy: 56 (48% Cu), 58 (50% Cu), 66 (75% Cu), 73 (62% Cu), 77 (49% Cu), 81 (63% Cu), 89 (62% Cu), 91 (63% Cu), 95 (54% Cu), 96 (53% Cu), 134 (72% Cu), 137 (49% Cu), 147 (82% Cu), 149 (90% Cu), 151 (78% Cu), 236 (79% S), 237 (80% S), 244 (73% S), 255 (78% S), 260 (79% S), 278 (82% S), 284 (87% S), 285 (96% S), 285 (96% S), 289 (89% S), 291 (92% S), 301 (89% S), 304 (87% S), 314 (97% S), 340 (87% S), 342 (88% S), 359 (81% S), 363 (81% S).", "Each element's frequency in cm⁻¹, if one of its atoms moved in every primitive cell, all in step, with the other atoms held, as a root mean square over sites and directions: Cu 132, Sn 165 and S 275. The root mean square of all the frequencies at Γ, with the three acoustic ones as zero, is 219 cm⁻¹."]}, "run_times": {"this_calculation": ["Our DFT code, r²SCAN+D3 DFPT Γ-point phonons with their ground state (12 atoms, 448 k-points): 56 min on 16 vCPUs (AMD EPYC)."]}}